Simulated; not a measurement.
{"title": "A matched pair for the selective deposition of HfO₂: HfCl₄, with no inhibitor, on Cu(111) and on fluorinated Si₃N₄", "precursor": "HfCl₄ [hafnium tetrachloride]", "series": ["Selective deposition: each precursor, with no inhibitor, on two surfaces. The first is bare Cu(111), and the second is amorphous Si₃N₄ with 4.3 F and 4.3 NH per nm²", "Selective deposition: HfCl₄ [hafnium tetrachloride], with no inhibitor, on two surfaces. The first is bare Cu(111), and the second is each member in turn"], "method": "Plane-wave PAW DFT, on periodic slabs. Learned potentials quenched any glass and proposed the poses and paths, and r²SCAN+rVV10 refined the lowest, so it gives the structures, bond lengths and charges. The other functionals' energies are single points on those structures, with hybrids only where the slab has a gap. A lower pose or path may exist, and only a few sorts of first reaction were searched.", "known_errors": "Such calculations failed our test of whether they predict a measured selectivity. A kinetic rule, which we fixed beforehand, turned their energies into a call of growth on one surface, on the other, or with no selectivity. It was right for 22 of 50 published cases (44%), where always saying “no selectivity” is right for 25. Of the 25 selective cases it got 6 and had 3 backwards, and it called 9 of the other 25 selective. Where all the functionals agreed it was right for 19 of 38. On 24 further cases it got 11, as does that same guess. This tests the slabs, the energies and that rule together, and says nothing of any one energy's accuracy. The simpler comparisons of rates that are given here weren't tested themselves, and neither they nor the methods' agreement should be read as a forecast of whether or where a film grows. Each surface is one small, ideal patch, which is taken to stay as it is. A rate is that of the most reactive site that was found, however scarce, so a face with few such sites can seem as reactive as one with many. Steps, grain boundaries, dirt, later reactions, the precursor's decomposition in the gas and the growth of nuclei are left out, so a ratio of first steps' rates isn't a film's selectivity. This method's transition states missed our check against measurements: r²SCAN+rVV10 put 18 of 19, mostly of small molecules on silicon and metals, lower against the gas than experiments do, and was off by 0.38 eV on average (76% of their mean size, or 3.7 decades in a rate at 250 °C), and rev-vdW-DF2 by 0.30 eV (59%). A second check judged r²SCAN+rVV10's mean errors by pass marks that we fixed beforehand. Its measurements are mostly of small molecules, and its desorptions mostly of weakly bound ones, near 200 K. The 55 free-energy barriers to desorption from metals were 22% off, mostly too high, which passes, but is no better than guessing one value for all (rev-vdW-DF2 was 30% off, mostly too low, and misses). Without Au and Ag r²SCAN+rVV10's error is 32%, which would miss. The 31 on bare oxides and graphite were 18% off, which passes (rev-vdW-DF2 was 29% off, and misses). The 20 prefactors of desorption were 1.5 decades off, mostly too high, which only just passes, but is no better than guessing one value for all. The 16 free-energy barriers to a first reaction on metals were 26% off, mostly too low, which misses (rev-vdW-DF2 was 26% off, mostly too low, and misses). The 14 free-energy barriers to a layer's decomposition on metals were 51% off, mostly too high, which misses, and is no better than guessing one value for all (rev-vdW-DF2 was 50% off, and misses). The worst was four times too high, in a perfect layer that left its fragments no free site, and 3 more layers gave no value. The 10 chances that a precursor reacts at a collision were 4.2 decades off, too high in 8, which misses, and is no better than guessing one value for all (rev-vdW-DF2 was 4.0 decades off, too high in 8, and misses). About half of those references are our estimates from the dose that saturates a face, whereas the calculation is for its best site. The 12 chances that H₂ or CH₄ reacts at a collision with a metal were 1.6 decades off, too high in 12, which passes (rev-vdW-DF2 was 1.0 decades off, too high in 10, and passes). The 43 full layers' densities were 27% off, which misses. On metals the outcome was right for 42 of 43 molecules that react on heating, and 18 of 27 that leave whole, which misses. Another 5 of its slowest cases hadn't ended. No rate was checked for a precursor of Mo, Ru or Hf, on a native oxide, or for any precursor on a layer. The fluorinated Si₃N₄ slab isn't in its lowest form. The values here count from the slab as it was prepared, unless they say otherwise.", "definitions": "Energies are electronic ones, in eV, with no zero-point term. A binding energy, a top and a reaction energy count from the surface and the molecule apart, and are negative where they lie lower. A reaction's top is its highest saddle, or what stands in for one, and its products may lie higher still. Its barrier is that top above the whole molecule's bound state, as it's given. No barrier was searched between that state and the gas or a path's start, so the desorption barrier is taken as the binding's size. A reaction's values are those of the site where its path was followed, and its product may lie lower at another. A table of the fastest reaction's rates takes each method's own fastest at each temperature. A star marks what is bound to the surface, and ·H a molecule or ligand that has taken up a hydrogen.", "rates": {"about": "Rates are by transition-state theory, from each named method's energies on r²SCAN+rVV10's structures, with a value for each temperature. The spread is the range of the methods' logarithms. rev-vdW-DF2 and optB88-vdW are close kin, so their agreement shows little. Gases are ideal, with their translation, rigid rotation, symmetry number and spin. Calculated vibrations are r²SCAN+rVV10's harmonic ones, of the whole molecule and of the surface's light atoms that it engages. A small imaginary one counts as real, and any under 50 cm⁻¹ is raised to that. Estimated vibrations come from a rule of ours, which turns a gas's rigid motions into soft vibrations and is fitted to calculated ones, so their prefactors are only typical ones. On 919 calculated states, most of them outside that fit, it misses the free energy's thermal part by 12% on average (about 13-fold in a rate at 280 °C), and by far more with bulky ligands, so it's shifted to match a like calculated state where there is one. Every site is taken to cover 0.2 nm², to match the calculated one, to ignore its neighbours and to trap each molecule that strikes it while it's empty. Desorption follows from that by detailed balance. “At once” marks a constant over kT/h, about 10¹³ s⁻¹, where this theory fails and no spread is given. A reaction's rate is how fast an unreacted site is converted for good, if that were its only reaction. A product can fall back until its by-product leaves, or until a further step uses it up, which is assumed to take a second. Only the time that a site spends unreacted is counted, so a rate can exceed that step's. The rate includes the wait for a molecule, so it can't exceed the collisions, and methods that all reach that limit may still differ on the barrier. Tunnelling, other conformers and a weakly bound molecule's free gliding are left out, so the spread isn't the whole error. These are single steps on an ideal face, and not rates of growth.", "celsius": [150, 250, 350], "pressures_Pa": {"precursor": 10}}, "surfaces": {"Cu(111)": {"is": "bare Cu(111)", "work_function_eV": {"r²SCAN+rVV10": 4.93}}, "fluorinated Si₃N₄": {"is": "amorphous Si₃N₄ with 4.3 F and 4.3 NH per nm²", "note": "This is one patch of 1.2 nm² of one glass, whose sites differ from each other and from other patches'. Its top has tetrahedra that share an edge, which may be unusually reactive.", "slab's_band_edges_from_the_vacuum_eV": {"r²SCAN+rVV10": {"highest_filled": -6.24, "lowest_empty": -2.17}, "HSE06-D3(BJ)": {"highest_filled": -6.92, "lowest_empty": -1.94}}}}, "precursor_on_the_clean_surfaces": {"Cu(111)": {"cell": "0.88 nm², 64 atoms before the gas, 4×4 k-points and 510 eV", "whole_molecule": {"held_by": "4 bonds between its Hf and the face's Cu and 3 bonds between its Cl and the face's Cu", "shortest_distances_Å": {"its Hf to the face's Cu": 2.51, "its Cl to the face's Cu": 2.43}, "its_most_stretched_bond": "Hf–Cl, by 8%", "bader_charge_of_the_bound_molecule_e": -0.3, "binding_energy_eV": {"r²SCAN+rVV10": -1.24, "rev-vdW-DF2": -0.72, "optB88-vdW": -0.78, "spread": "0.52 eV (42%)"}, "vibrations": "calculated", "desorption": {"log10_prefactor_per_second_at_250_C": 16.5, "log10_rate_constant_per_second": {"r²SCAN+rVV10": [3.0, 5.6, 7.4], "rev-vdW-DF2": [9.2, 10.6, 11.6], "optB88-vdW": [8.5, 10.1, 11.1], "spread": [6.2, 5.0, 4.2]}}}, "fastest_reaction_by_r²SCAN+rVV10_at_250_C": {"equation": "HfCl₄ → HfCl₃* + Cl*", "doubts": ["Some of these results are doubtful; see the notes after them."], "sort": "scission of its Hf–Cl bond", "lengths_at_its_top_Å": {"Hf–Cl, parting": 2.95}, "bader_charge_of_the_gas's_atoms_at_its_end_e": -0.21, "barrier_eV": {"r²SCAN+rVV10": 0.13, "rev-vdW-DF2": 0.08, "optB88-vdW": 0.08, "spread": "0.05 eV (38%)"}, "top_eV": {"r²SCAN+rVV10": -1.11, "rev-vdW-DF2": -0.64, "optB88-vdW": -0.7, "spread": "0.47 eV (42%)"}, "reaction_energy_eV": {"r²SCAN+rVV10": -1.19, "rev-vdW-DF2": -0.71, "optB88-vdW": -0.77, "spread": "0.48 eV (40%)"}, "vibrations": "calculated", "log10_prefactor_per_second_at_250_C": 12.8, "notes_on_the_results": {"doubts": ["By r²SCAN+rVV10 at 250 °C its product mostly falls back, so its rate rests on the assumed further step, and would be higher if that is quicker, as when its parts move apart on the metal or one of them desorbs."]}}, "log10_rate_of_the_fastest_reaction_per_site_per_second": {"r²SCAN+rVV10": [0.0, -1.4, -3.1], "rev-vdW-DF2": [-4.6, -6.1, -7.0], "optB88-vdW": [-3.9, -5.5, -6.5], "spread": [4.6, 4.7, 3.9]}}, "fluorinated Si₃N₄": {"cell": "1.16 nm², 95 atoms before the gas, 1×1 k-points and 570 eV", "whole_molecule": {"held_by": "1 bond between its Hf and the face's N and 1 hydrogen bond between its Cl and the face's H", "shortest_distances_Å": {"its Hf to the face's N": 2.38, "its Cl to the face's H": 2.4}, "bader_charge_of_the_bound_molecule_e": -0.06, "binding_energy_eV": {"r²SCAN+rVV10": -0.98, "rev-vdW-DF2": -0.8, "optB88-vdW": -0.99, "HSE06-D3(BJ)": -1.17, "ωB97M-V": -1.08, "spread": "0.37 eV (38%)"}, "vibrations": "calculated", "desorption": {"log10_prefactor_per_second_at_250_C": 16.8, "log10_rate_constant_per_second": {"r²SCAN+rVV10": [6.5, 8.5, 9.8], "rev-vdW-DF2": [8.7, 10.2, 11.3], "optB88-vdW": [6.4, 8.4, 9.8], "HSE06-D3(BJ)": [4.3, 6.7, 8.3], "ωB97M-V": [5.3, 7.5, 9.0], "spread": [4.4, 3.5, 3.0]}}}, "fastest_reaction_by_r²SCAN+rVV10_at_250_C": {"equation": "N–H* + HfCl₄ → N–HfCl₃* + HCl", "sort": "exchange of its Cl with the face's N–H", "lengths_at_its_top_Å": {"N–H, parting": 1.55, "H–Cl, forming": 1.41, "Hf–N, forming": 2.07}, "barrier_eV": {"r²SCAN+rVV10": 1.22, "rev-vdW-DF2": 1.12, "optB88-vdW": 1.15, "HSE06-D3(BJ)": 1.19, "ωB97M-V": 1.35, "spread": "0.23 eV (19%)"}, "top_eV": {"r²SCAN+rVV10": 0.24, "rev-vdW-DF2": 0.32, "optB88-vdW": 0.16, "HSE06-D3(BJ)": 0.02, "ωB97M-V": 0.27, "spread": "0.30 eV (125%)"}, "reaction_energy_with_the_by_product_in_the_gas_eV": {"r²SCAN+rVV10": 0.36, "rev-vdW-DF2": 0.37, "optB88-vdW": 0.25, "HSE06-D3(BJ)": 0.11, "ωB97M-V": 0.26, "spread": "0.26 eV (72%)"}, "desorption_barrier_of_the_by_product_eV": {"r²SCAN+rVV10": 0.33, "rev-vdW-DF2": 0.29, "optB88-vdW": 0.36, "HSE06-D3(BJ)": 0.35, "ωB97M-V": 0.33, "spread": "0.07 eV (21%)"}, "vibrations": "calculated and estimated", "log10_prefactor_per_second_at_250_C": 13.1}, "log10_rate_of_the_fastest_reaction_per_site_per_second": {"r²SCAN+rVV10": [-2.3, -1.8, -1.5], "rev-vdW-DF2": [-3.1, -2.5, -2.1], "optB88-vdW": [-1.3, -1.0, -0.8], "HSE06-D3(BJ)": [0.2, 0.3, 0.3], "ωB97M-V": [-1.7, -1.6, -1.4], "spread": [3.3, 2.8, 2.4]}, "other_reactions": [{"equation": "F* + HfCl₄ → Cl* + HfFCl₃", "r²SCAN+rVV10": {"top_eV": 0.16, "reaction_energy_with_the_by_product_in_the_gas_eV": 0.35}}, {"equation": "HfCl₄ → HfCl₃* + Cl*, opening one of the face's Si–N bonds", "doubts": ["Some of these results are doubtful; see the notes after them."], "r²SCAN+rVV10": {"top_eV": 0.26, "reaction_energy_eV": -0.46}, "notes_on_the_results": {"doubts": ["At 250 °C its product mostly falls back.", "One of its bonds parts where no saddle was located, so its saddle is that of another stage."]}}]}}, "comparison": {"about": "These are calculated steps on ideal slabs, and no forecast of whether or where a film grows, even where the methods agree. A rule that we built on such steps called 22 of 50 published cases of selective deposition rightly (44%), where always saying “no selectivity” gets 25. What follows comes from the same states as the rates above. The precursor's uptake is how often an empty site gains it for at least a second. Where the bound molecule stays that long, every collision is assumed to count, less any that a calculated saddle before that state turns back. Otherwise it's the collisions times the chance of its likeliest reaction that leaves its central atom there. It has a range where a product can fall back or carry that atom off, or where the whole molecule, if it ignored its neighbours, would fill most sites but leaves within a second, as the further step that uses that state up takes a second or no time. Where r²SCAN+rVV10 has a by-product leave within that second, its calculated exit is the further step, and gives no range.", "log10_of_the_precursor's_uptake_on_Cu(111)_over_that_on_fluorinated Si₃N₄": {"r²SCAN+rVV10": ["3.4 to 6.4", "0.4 to 5.9", "-1.6 to 5.6"], "rev-vdW-DF2": ["-1.5 to 7.3", "-3.6 to 6.6", "-5.0 to 6.0"], "optB88-vdW": ["-2.7 to 5.4", "-4.5 to 5.1", "-5.7 to 4.8"], "spread": [6.1, 4.9, 4.1]}, "at_250_C": "By r²SCAN+rVV10, on Cu(111) the precursor is taken up by reacting (HfCl₄ → HfCl₃* + Cl*), at about 10^-1 s⁻¹, or at about 10^4 s⁻¹ if that product, which can fall back, is used up at once. On fluorinated Si₃N₄ the precursor is taken up by reacting (N–H* + HfCl₄ → N–HfCl₃* + HCl), at about 10^-2 s⁻¹. On fluorinated Si₃N₄ the precursor also reacts and leaves again (F* + HfCl₄ → Cl* + HfFCl₃), at about 10^-3 s⁻¹, which doesn't deposit its central atom but changes the face. Its calculated uptake is left undecided between the two by all 3 methods."}, "run_times": {"about": "Measured hours of all the calculations that this pair draws on, most of which other records share. A card is a GPU.", "programs": ["dft", "dft", "PET-MAD-S 1.6.0", "simple-dftd3 1.7"], "r²SCAN+rVV10": {"core_hours": 133.57}, "rev-vdW-DF2": {"core_hours": 10.95}, "optB88-vdW": {"core_hours": 13.09}, "HSE06-D3(BJ)": {"core_hours": 11.72}, "ωB97M-V": {"core_hours": 65.15, "card_hours": 0.01}, "searches, and other runs": {"core_hours": 78.58, "card_hours": 0.07}}}